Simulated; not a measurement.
{"pair": "Te–Ba", "atomic_numbers": [52, 56], "series": ["Short-range repulsion between Te and another atom", "Short-range repulsion between Ba and another atom"], "about": "The energy of two neutral atoms as they're pushed together, over that of the separate atoms in the same method. It sets how an ion scatters and slows in plasma etching, sputtering and implantation. Each value is that of the lowest electronic state found with the nuclei at rest. A real collision can be too fast to stay in that state, and can eject electrons, and in a solid the neighbours change the last few eV.", "method": "All-electron calculations in PySCF, spin-unrestricted, with scalar relativity (spin-free X2C), Gaussian nuclei, density fitting and no spin–orbit coupling. The basis is Dyall's uncontracted all-electron triple-zeta one, to which we added even-tempered diffuse functions, and d and f functions in its gaps. It has no counterpoise correction. Of the functionals, r²SCAN is the main one, and only ωB97M-V has a term for dispersion.", "search": "At each distance r²SCAN searched the spins and the numbers of filled σ, π, δ and φ orbitals, in the like double-zeta basis, with real orbitals and the symmetry C2v. It moved one electron at a time, tried the neighbouring distances' configurations and orbitals, and tried opposite spins on the two atoms. The other methods ranked up to twelve of its configurations within 2 eV of its lowest, in that basis. Its own lowest few and each of theirs were then run in the triple-zeta basis, where each method gives its lowest. They all start from r²SCAN's orbitals, so they can miss a state that it puts higher or lacks, as where Hartree–Fock would part the two spins further, or slide into another of the same symmetry. No solution's stability was tested, so one may be a saddle point, and too high. For each free atom, up to eight within 2 eV were run in every method. A d-block atom was also run from every high-spin filling of its s and d orbitals, and of their hybrids. Under about 100 eV, Hartree–Fock then made a like search of its own for the pair, and gives the lower of its two results. MP2 and CCSD(T) weren't run on that search's states.", "correlated_methods": "CCSD(T) is unrestricted MP2 in the triple-zeta basis, plus the difference between CCSD(T) and MP2 in the double-zeta one, without its highest empty orbitals. For the pair it's the lowest over the configurations that are lowest in r²SCAN, ωB97M-V or MP2. A run with an amplitude over 0.6 has broken down, and isn't counted, for the pair or for an atom. CCSD(T) also needs the same Hartree–Fock determinant in both bases. So under 100 eV it isn't given where a jump in the difference between their MP2 correlation energies suggests otherwise, as at about 0.2% of points. MP2 and CCSD(T) correlate the outer 26 of the 108 electrons, and are given only at distances where a gap still lies between those and the rest. In MP2 tests of four heavy pairs that freeze shallow shells, that raised the repulsion by up to 4% at 20 to 110 eV, and by up to 16% at a few eV.", "formulas": "ZBL, Kr–C and Molière aren't calculations of this pair. They're the general screened Coulomb formulas that simulators of sputtering and implantation use, with the last two on Firsov's screening length, as in SDTrimSP's manual (Mutzke et al., report IPP 2019-02).", "numerical_checks": "A sample of 89 pairs was searched again, about twice as widely. Atoms with open d shells are the hardest to search, and there is one such atom in 39 of those pairs, and two in 14. Of the sample's 1845 distances, the second search was over 0.05 eV lower at 5 (at worst by 0.08 eV, for Mg–La at 2.2 Å, or 4% of its energy of 2.11 eV), and the first at 4 (at worst by 0.12 eV, for Br–Zr at 2 Å, or 7.1% of its energy of -1.67 eV). At 24 test geometries of 12 pairs, a much finer grid, exact integrals on the same density, and dropping fewer nearly dependent functions each moved r²SCAN's repulsion by at most 0.004 eV, and at most 0.7%.", "lab_check": "This sort of pair hasn't been checked against measurements, which we have only for pairs of noble gases. Pairs of noble gases missed our check against 26 curves of 14 pairs, which were fitted to the scattering of fast beams between 1954 and 1974, and mostly come from one review (Leonas, Sov. Phys. Usp. 15, 266 (1973)). At the middles of those curves, from 0.4 to 78 eV, r²SCAN's closest approach is off by a mean 5.4% (the mark was 5%, the signed mean is +3.7% and the worst 13%), CCSD(T)'s by 5.4% and the ZBL formula's by 9.7%. In its changes between pairs, of a mean 0.61 Å, r²SCAN is off by 21% (the mark was a third), with the right sign in 219 of the 222 over 0.1 Å.", "doubts": ["Some of these results are doubtful; see the notes after them."], "free_atoms_in_r²SCAN": {"Te": {"spin": 2, "highest_filled_level_eV": -5.5}, "Ba": {"spin": 0, "highest_filled_level_eV": -3.21}}, "energies_eV": [{"distance_Å": 0.35, "r²SCAN": 10307.0, "LDA": 10279.6, "PBE0": 10302.6, "ωB97M-V": 10309.1, "Hartree–Fock": 10329.6, "ZBL": 10832.0, "Kr–C": 9858.6, "Molière": 11233.9}, {"distance_Å": 0.4, "r²SCAN": 7185.9, "LDA": 7160.1, "PBE0": 7182.3, "ωB97M-V": 7188.3, "Hartree–Fock": 7212.6, "MP2": 7203.5, "CCSD(T)": 7205.9, "ZBL": 7451.5, "Kr–C": 6724.7, "Molière": 8015.6}, {"distance_Å": 0.45, "r²SCAN": 5147.1, "LDA": 5125.1, "PBE0": 5144.8, "ωB97M-V": 5150.1, "Hartree–Fock": 5173.8, "MP2": 5163.5, "CCSD(T)": 5166.6, "ZBL": 5271.5, "Kr–C": 4711.3, "Molière": 5840.2}, {"distance_Å": 0.5, "r²SCAN": 3774.7, "LDA": 3755.9, "PBE0": 3773.6, "ωB97M-V": 3778.1, "Hartree–Fock": 3801.7, "MP2": 3790.5, "CCSD(T)": 3793.9, "ZBL": 3814.7, "Kr–C": 3374.6, "Molière": 4321.1}, {"distance_Å": 0.6, "r²SCAN": 2079.8, "LDA": 2064.9, "PBE0": 2080.3, "ωB97M-V": 2084.5, "Hartree–Fock": 2108.4, "MP2": 2091.2, "CCSD(T)": 2096.6, "ZBL": 2105.5, "Kr–C": 1825.0, "Molière": 2444.0}, {"distance_Å": 0.7, "r²SCAN": 1252.4, "LDA": 1239.9, "PBE0": 1252.7, "ωB97M-V": 1256.2, "Hartree–Fock": 1278.0, "MP2": 1260.9, "CCSD(T)": 1266.0, "ZBL": 1225.0, "Kr–C": 1040.9, "Molière": 1425.1}, {"distance_Å": 0.8, "r²SCAN": 797.3, "LDA": 787.5, "PBE0": 797.8, "ωB97M-V": 800.8, "Hartree–Fock": 816.7, "MP2": 806.3, "CCSD(T)": 808.6, "ZBL": 741.3, "Kr–C": 616.7, "Molière": 849.0}, {"distance_Å": 0.9, "r²SCAN": 513.4, "LDA": 506.2, "PBE0": 513.6, "ωB97M-V": 516.0, "Hartree–Fock": 527.9, "MP2": 520.3, "CCSD(T)": 521.8, "ZBL": 462.9, "Kr–C": 375.6, "Molière": 513.9}, {"distance_Å": 1.0, "r²SCAN": 336.5, "LDA": 330.8, "PBE0": 336.5, "ωB97M-V": 338.4, "Hartree–Fock": 347.8, "MP2": 341.4, "CCSD(T)": 342.6, "ZBL": 296.7, "Kr–C": 233.5, "Molière": 314.9}, {"distance_Å": 1.1, "r²SCAN": 227.1, "LDA": 222.7, "PBE0": 227.3, "ωB97M-V": 228.7, "Hartree–Fock": 236.0, "MP2": 231.0, "CCSD(T)": 232.0, "ZBL": 194.6, "Kr–C": 147.4, "Molière": 195.0}, {"distance_Å": 1.2, "r²SCAN": 157.5, "LDA": 153.9, "PBE0": 157.6, "ωB97M-V": 158.8, "Hartree–Fock": 164.6, "MP2": 160.2, "CCSD(T)": 161.1, "ZBL": 130.3, "Kr–C": 94.07, "Molière": 121.7}, {"distance_Å": 1.3, "r²SCAN": 111.0, "LDA": 107.9, "PBE0": 111.0, "ωB97M-V": 112.1, "Hartree–Fock": 117.0, "MP2": 112.9, "CCSD(T)": 113.8, "ZBL": 88.84, "Kr–C": 60.61, "Molière": 76.52}, {"distance_Å": 1.4, "r²SCAN": 78.68, "LDA": 76.02, "PBE0": 78.65, "ωB97M-V": 79.68, "Hartree–Fock": 83.83, "MP2": 80.14, "CCSD(T)": 80.97, "ZBL": 61.63, "Kr–C": 39.33, "Molière": 48.39}, {"distance_Å": 1.5, "r²SCAN": 55.59, "LDA": 53.37, "PBE0": 55.67, "ωB97M-V": 56.7, "Hartree–Fock": 60.08, "MP2": 56.75, "CCSD(T)": 57.52, "ZBL": 43.42, "Kr–C": 25.68, "Molière": 30.76}, {"distance_Å": 1.6, "r²SCAN": 39.05, "LDA": 37.19, "PBE0": 39.19, "ωB97M-V": 40.14, "Hartree–Fock": 43.19, "MP2": 40.07, "CCSD(T)": 40.8, "ZBL": 31.02, "Kr–C": 16.85, "Molière": 19.64}, {"distance_Å": 1.8, "r²SCAN": 18.75, "LDA": 17.2, "PBE0": 18.84, "ωB97M-V": 19.63, "Hartree–Fock": 22.14, "MP2": 19.41, "CCSD(T)": 20.04, "ZBL": 16.41, "Kr–C": 7.34, "Molière": 8.096}, {"distance_Å": 2.0, "r²SCAN": 7.628, "LDA": 6.479, "PBE0": 7.778, "ωB97M-V": 8.367, "Hartree–Fock": 10.84, "MP2": 8.237, "CCSD(T)": 8.83, "ZBL": 9.022, "Kr–C": 3.24, "Molière": 3.379}, {"distance_Å": 2.2, "r²SCAN": 1.374, "LDA": 0.522, "PBE0": 1.574, "ωB97M-V": 2.122, "Hartree–Fock": 4.395, "MP2": 1.993, "CCSD(T)": 2.494, "ZBL": 5.109, "Kr–C": 1.445, "Molière": 1.425}, {"distance_Å": 2.4, "r²SCAN": -1.84, "LDA": -2.484, "PBE0": -1.604, "ωB97M-V": -1.112, "Hartree–Fock": 0.821, "MP2": -1.213, "CCSD(T)": -0.808, "ZBL": 2.958, "Kr–C": 0.65, "Molière": 0.606}, {"distance_Å": 2.6, "r²SCAN": -3.339, "LDA": -3.838, "PBE0": -3.074, "ωB97M-V": -2.619, "Hartree–Fock": -0.949, "MP2": -2.704, "CCSD(T)": -2.382, "ZBL": 1.742, "Kr–C": 0.294, "Molière": 0.259}], "closest_approach": {"about": "The turning point of a head-on collision with that energy in the centre-of-mass frame, by interpolating each method's energies.", "values": [{"energy_eV": 1, "distance_Å": {"r²SCAN": 2.218, "LDA": 2.178, "PBE0": 2.228, "ωB97M-V": 2.255, "Hartree–Fock": 2.386, "MP2": 2.249, "CCSD(T)": 2.274, "ZBL": 2.815, "Kr–C": 2.292, "Molière": 2.283}, "formulas'_errors_in_%_of_r²SCAN's_distance": {"ZBL": 26.9, "Kr–C": 3.4, "Molière": 2.9}, "of_the_methods_but_Hartree–Fock": {"spread_in_%_of_r²SCAN's_distance": 4.3, "against_ZBL": "all stop the atoms closer together"}}, {"energy_eV": 3, "distance_Å": {"r²SCAN": 2.134, "LDA": 2.101, "PBE0": 2.141, "ωB97M-V": 2.163, "Hartree–Fock": 2.264, "MP2": 2.157, "CCSD(T)": 2.178, "ZBL": 2.395, "Kr–C": 2.019, "Molière": 2.027}, "formulas'_errors_in_%_of_r²SCAN's_distance": {"ZBL": 12.2, "Kr–C": -5.4, "Molière": -5.0}, "of_the_methods_but_Hartree–Fock": {"spread_in_%_of_r²SCAN's_distance": 3.6, "against_ZBL": "all stop the atoms closer together"}}, {"energy_eV": 10, "distance_Å": {"r²SCAN": 1.946, "LDA": 1.92, "PBE0": 1.949, "ωB97M-V": 1.963, "Hartree–Fock": 2.021, "MP2": 1.96, "CCSD(T)": 1.973, "ZBL": 1.965, "Kr–C": 1.725, "Molière": 1.752}, "formulas'_errors_in_%_of_r²SCAN's_distance": {"ZBL": 0.9, "Kr–C": -11.4, "Molière": -10.0}, "of_the_methods_but_Hartree–Fock": {"spread_in_%_of_r²SCAN's_distance": 2.7, "against_ZBL": "they disagree on the sign"}}, {"energy_eV": 30, "distance_Å": {"r²SCAN": 1.674, "LDA": 1.658, "PBE0": 1.675, "ωB97M-V": 1.683, "Hartree–Fock": 1.71, "MP2": 1.682, "CCSD(T)": 1.688, "ZBL": 1.61, "Kr–C": 1.463, "Molière": 1.506}, "formulas'_errors_in_%_of_r²SCAN's_distance": {"ZBL": -3.8, "Kr–C": -12.6, "Molière": -10.1}, "of_the_methods_but_Hartree–Fock": {"spread_in_%_of_r²SCAN's_distance": 1.8, "against_ZBL": "all stop the atoms farther apart"}}, {"energy_eV": 100, "distance_Å": {"r²SCAN": 1.33, "LDA": 1.322, "PBE0": 1.33, "ωB97M-V": 1.333, "Hartree–Fock": 1.347, "MP2": 1.335, "CCSD(T)": 1.338, "ZBL": 1.269, "Kr–C": 1.186, "Molière": 1.242}, "formulas'_errors_in_%_of_r²SCAN's_distance": {"ZBL": -4.6, "Kr–C": -10.8, "Molière": -6.6}, "of_the_methods_but_Hartree–Fock": {"spread_in_%_of_r²SCAN's_distance": 1.2, "against_ZBL": "all stop the atoms farther apart"}}, {"energy_eV": 300, "distance_Å": {"r²SCAN": 1.028, "LDA": 1.024, "PBE0": 1.029, "ωB97M-V": 1.03, "Hartree–Fock": 1.037, "MP2": 1.032, "CCSD(T)": 1.033, "ZBL": 0.997, "Kr–C": 0.947, "Molière": 1.01}, "formulas'_errors_in_%_of_r²SCAN's_distance": {"ZBL": -3.0, "Kr–C": -7.9, "Molière": -1.8}, "of_the_methods_but_Hartree–Fock": {"spread_in_%_of_r²SCAN's_distance": 0.9, "against_ZBL": "all stop the atoms farther apart"}}, {"energy_eV": 1000, "distance_Å": {"r²SCAN": 0.749, "LDA": 0.746, "PBE0": 0.749, "ωB97M-V": 0.75, "Hartree–Fock": 0.754, "MP2": 0.751, "CCSD(T)": 0.752, "ZBL": 0.74, "Kr–C": 0.707, "Molière": 0.768}, "formulas'_errors_in_%_of_r²SCAN's_distance": {"ZBL": -1.3, "Kr–C": -5.5, "Molière": 2.5}, "of_the_methods_but_Hartree–Fock": {"spread_in_%_of_r²SCAN's_distance": 0.7, "against_ZBL": "all stop the atoms farther apart"}}, {"energy_eV": 3000, "distance_Å": {"r²SCAN": 0.537, "LDA": 0.536, "PBE0": 0.537, "ωB97M-V": 0.537, "Hartree–Fock": 0.539, "MP2": 0.538, "CCSD(T)": 0.538, "ZBL": 0.539, "Kr–C": 0.518, "Molière": 0.563}, "formulas'_errors_in_%_of_r²SCAN's_distance": {"ZBL": 0.4, "Kr–C": -3.5, "Molière": 4.9}, "of_the_methods_but_Hartree–Fock": {"spread_in_%_of_r²SCAN's_distance": 0.4, "against_ZBL": "all stop the atoms closer together"}}]}, "momentum_transfer_cross_section": {"about": "The classical scattering integral of 1 − cos θ over the impact area, at that energy in the centre-of-mass frame, by our own quadrature. A calculated curve counts only where it's positive, so the pair's attraction is left out. The nuclear stopping is the energy that the moving atom loses to one at rest, integrated over the impact area, and so is that area times half its loss in a head-on collision. It's for the elements' mean masses, and leaves out electronic stopping.", "values": [{"energy_eV": 100, "area_Å²": {"r²SCAN": 6.52, "LDA": 6.43, "PBE0": 6.52, "ωB97M-V": 6.56, "Hartree–Fock": 6.69, "MP2": 6.57, "CCSD(T)": 6.6, "ZBL": 5.82, "Kr–C": 5.01, "Molière": 5.43}, "formulas'_errors_in_%_of_r²SCAN's_area": {"ZBL": -10.8, "Kr–C": -23.1, "Molière": -16.8}, "nuclear_stopping": {"Te on Ba": {"energy_in_the_laboratory_eV": 193, "eV_Å²": {"r²SCAN": 628.0, "ZBL": 561.0}}, "Ba on Te": {"energy_in_the_laboratory_eV": 208, "eV_Å²": {"r²SCAN": 676.0, "ZBL": 603.0}}}}, {"energy_eV": 300, "area_Å²": {"r²SCAN": 3.99, "LDA": 3.95, "PBE0": 3.99, "ωB97M-V": 4.0, "Hartree–Fock": 4.06, "MP2": 4.02, "CCSD(T)": 4.03, "ZBL": 3.66, "Kr–C": 3.28, "Molière": 3.68}, "formulas'_errors_in_%_of_r²SCAN's_area": {"ZBL": -8.2, "Kr–C": -17.8, "Molière": -7.8}, "nuclear_stopping": {"Te on Ba": {"energy_in_the_laboratory_eV": 579, "eV_Å²": {"r²SCAN": 1150.0, "ZBL": 1060.0}}, "Ba on Te": {"energy_in_the_laboratory_eV": 623, "eV_Å²": {"r²SCAN": 1240.0, "ZBL": 1140.0}}}}, {"energy_eV": 1000, "area_Å²": {"r²SCAN": 2.18, "LDA": 2.16, "PBE0": 2.18, "ωB97M-V": 2.18, "Hartree–Fock": 2.2, "MP2": 2.19, "CCSD(T)": 2.19, "ZBL": 2.08, "Kr–C": 1.9, "Molière": 2.21}, "formulas'_errors_in_%_of_r²SCAN's_area": {"ZBL": -4.6, "Kr–C": -12.9, "Molière": 1.6}, "nuclear_stopping": {"Te on Ba": {"energy_in_the_laboratory_eV": 1929, "eV_Å²": {"r²SCAN": 2100.0, "ZBL": 2000.0}}, "Ba on Te": {"energy_in_the_laboratory_eV": 2076, "eV_Å²": {"r²SCAN": 2260.0, "ZBL": 2150.0}}}}, {"energy_eV": 3000, "area_Å²": {"r²SCAN": 1.15, "LDA": 1.14, "PBE0": 1.15, "ωB97M-V": 1.15, "Hartree–Fock": 1.16, "MP2": 1.15, "CCSD(T)": 1.15, "ZBL": 1.15, "Kr–C": 1.06, "Molière": 1.25}, "formulas'_errors_in_%_of_r²SCAN's_area": {"ZBL": -0.1, "Kr–C": -7.9, "Molière": 9.3}, "nuclear_stopping": {"Te on Ba": {"energy_in_the_laboratory_eV": 5788, "eV_Å²": {"r²SCAN": 3310.0, "ZBL": 3310.0}}, "Ba on Te": {"energy_in_the_laboratory_eV": 6229, "eV_Å²": {"r²SCAN": 3570.0, "ZBL": 3560.0}}}}]}, "electronic_states": {"about": "In r²SCAN. The screening is the energy as a share of the bare nuclei's repulsion. The spin is the excess of electrons with one spin over those with the other, or 2S. Where S² is well over S(S + 1), the determinant mixes several spin states, and its spin needn't be the true ground state's. Other methods' spins are given where their lowest configuration's differs. A dipole is positive if the second atom's end is. The next configuration's energy is over the lowest's, and is given only where one that was run lies within 1 eV. It has to differ in its numbers of σ, π, δ or φ electrons, or of doubly filled orbitals.", "values": [{"distance_Å": 0.35, "screening": 0.086, "electrons": "39 σ, 44 π, 21 δ, 4 φ", "spin": 2, "S²": 2.0, "highest_filled_level_eV": -3.04, "dipole_D": 1.15, "next_configuration_eV": 0.31, "starts_tried": 19}, {"distance_Å": 0.4, "screening": 0.0685, "electrons": "38 σ, 46 π, 20 δ, 4 φ", "spin": 2, "S²": 2.01, "highest_filled_level_eV": -3.87, "dipole_D": 0.73, "starts_tried": 11}, {"distance_Å": 0.45, "screening": 0.0552, "electrons": "38 σ, 46 π, 20 δ, 4 φ", "spin": 2, "S²": 2.0, "highest_filled_level_eV": -4.56, "dipole_D": 0.84, "starts_tried": 12}, {"distance_Å": 0.5, "screening": 0.045, "electrons": "38 σ, 46 π, 20 δ, 4 φ", "spin": 2, "S²": 2.01, "highest_filled_level_eV": -7.25, "dipole_D": -0.2, "starts_tried": 14}, {"distance_Å": 0.6, "screening": 0.0298, "electrons": "40 σ, 46 π, 20 δ, 2 φ", "spin": 2, "S²": 3.01, "highest_filled_level_eV": -5.91, "dipole_D": 1.16, "spin_in_other_methods": {"LDA": 4, "PBE0": 4, "ωB97M-V": 4, "Hartree–Fock": 4, "MP2": 4, "CCSD(T)": 4}, "next_configuration_eV": 0.53, "starts_tried": 25}, {"distance_Å": 0.7, "screening": 0.0209, "electrons": "40 σ, 48 π, 20 δ", "spin": 0, "S²": 0.0, "highest_filled_level_eV": -5.15, "dipole_D": -0.17, "next_configuration_eV": 0.7, "starts_tried": 23}, {"distance_Å": 0.8, "screening": 0.0152, "electrons": "43 σ, 46 π, 19 δ", "spin": 4, "S²": 6.01, "highest_filled_level_eV": -3.76, "dipole_D": -0.38, "spin_in_other_methods": {"Hartree–Fock": 6}, "next_configuration_eV": 0.42, "starts_tried": 28}, {"distance_Å": 0.9, "screening": 0.011, "electrons": "43 σ, 48 π, 17 δ", "spin": 2, "S²": 3.04, "highest_filled_level_eV": -3.66, "dipole_D": 1.1, "next_configuration_eV": 0.65, "starts_tried": 27}, {"distance_Å": 1.0, "screening": 0.00802, "electrons": "43 σ, 48 π, 17 δ", "spin": 2, "S²": 2.0, "highest_filled_level_eV": -3.08, "dipole_D": 1.61, "next_configuration_eV": 0.51, "starts_tried": 20}, {"distance_Å": 1.1, "screening": 0.00596, "electrons": "42 σ, 48 π, 18 δ", "spin": 2, "S²": 2.01, "highest_filled_level_eV": -2.43, "dipole_D": 2.64, "next_configuration_eV": 0.55, "starts_tried": 18}, {"distance_Å": 1.2, "screening": 0.00451, "electrons": "42 σ, 48 π, 18 δ", "spin": 2, "S²": 2.01, "highest_filled_level_eV": -2.51, "dipole_D": 3.31, "next_configuration_eV": 0.64, "starts_tried": 17}, {"distance_Å": 1.3, "screening": 0.00344, "electrons": "42 σ, 48 π, 18 δ", "spin": 2, "S²": 2.01, "highest_filled_level_eV": -2.32, "dipole_D": 3.38, "next_configuration_eV": 0.6, "starts_tried": 17}, {"distance_Å": 1.4, "screening": 0.00263, "electrons": "42 σ, 48 π, 18 δ", "spin": 2, "S²": 2.01, "highest_filled_level_eV": -2.04, "dipole_D": 3.15, "next_configuration_eV": 0.24, "starts_tried": 18}, {"distance_Å": 1.5, "screening": 0.00199, "electrons": "43 σ, 48 π, 17 δ", "spin": 2, "S²": 2.0, "highest_filled_level_eV": -2.78, "dipole_D": 0.93, "next_configuration_eV": 0.28, "starts_tried": 19}, {"distance_Å": 1.6, "screening": 0.00149, "electrons": "43 σ, 48 π, 17 δ", "spin": 2, "S²": 2.0, "highest_filled_level_eV": -2.78, "dipole_D": 1.26, "spin_in_other_methods": {"MP2": 0, "CCSD(T)": 0}, "next_configuration_eV": 0.71, "starts_tried": 15}, {"distance_Å": 1.8, "screening": 0.000805, "electrons": "44 σ, 48 π, 16 δ", "spin": 2, "S²": 2.0, "highest_filled_level_eV": -2.97, "dipole_D": 0.5, "next_configuration_eV": 0.56, "starts_tried": 14}, {"distance_Å": 2.0, "screening": 0.000364, "electrons": "44 σ, 48 π, 16 δ", "spin": 0, "S²": 0.0, "highest_filled_level_eV": -2.66, "dipole_D": 3.53, "spin_in_other_methods": {"Hartree–Fock": 2}, "next_configuration_eV": 0.34, "starts_tried": 13}, {"distance_Å": 2.2, "screening": 7.21e-05, "electrons": "44 σ, 48 π, 16 δ", "spin": 0, "S²": 0.0, "highest_filled_level_eV": -3.23, "dipole_D": 5.91, "starts_tried": 14}, {"distance_Å": 2.4, "screening": -0.000105, "electrons": "44 σ, 48 π, 16 δ", "spin": 0, "S²": 0.0, "highest_filled_level_eV": -3.64, "dipole_D": 7.91, "starts_tried": 14}, {"distance_Å": 2.6, "screening": -0.000207, "electrons": "44 σ, 48 π, 16 δ", "spin": 0, "S²": 0.0, "highest_filled_level_eV": -3.88, "dipole_D": 9.59, "starts_tried": 14}]}, "convergence_with_the_basis": [{"distance_Å": 0.5, "r²SCAN_eV": {"double_zeta": 3835.8, "triple_zeta": 3774.7, "quadruple_zeta": 3741.1}, "triple_over_quadruple_in_%": 0.9}, {"distance_Å": 1.0, "r²SCAN_eV": {"double_zeta": 344.1, "triple_zeta": 336.5, "quadruple_zeta": 334.8}, "triple_over_quadruple_in_%": 0.5}, {"distance_Å": 1.6, "r²SCAN_eV": {"double_zeta": 39.45, "triple_zeta": 39.05, "quadruple_zeta": 38.71}, "triple_over_quadruple_in_%": 0.9}, {"distance_Å": 2.2, "r²SCAN_eV": {"double_zeta": 1.46, "triple_zeta": 1.374, "quadruple_zeta": 1.349}, "triple_over_quadruple_in_%": 1.8}], "against_VASP": {"about": "How close VASP's PAW files can come. These are other runs than those above: r²SCAN without spin and with Fermi smearing of 0.3 eV, for the pair and its atoms, so that both codes treat spin and occupations alike. The values are free energies. VASP had its PBE-made files, a cubic box of 11 Å and the stated cutoff. Its error is against PySCF with all electrons, and includes those of its frozen cores, its overlapping spheres, its cutoff and its box, and that of PySCF's basis. The box's reached 3.5% in tests with Cs, at 3 eV. VASP's error is given as a percentage only where the all-electron repulsion is over 3 eV. A null is a run that didn't converge or finish, as VASP's may not where its spheres overlap far.", "values": [{"distance_Å": 1.1, "all_electrons_eV": 227.2, "VASP_eV": {"Te and Ba_sv at 400 eV": 185.3, "Te_sv_GW and Ba_sv_GW at 900 eV": 241.7}, "error_in_%": {"Te and Ba_sv at 400 eV": -18.4, "Te_sv_GW and Ba_sv_GW at 900 eV": 6.4}}, {"distance_Å": 1.2, "all_electrons_eV": 157.6, "VASP_eV": {"Te and Ba_sv at 400 eV": 142.4, "Te_sv_GW and Ba_sv_GW at 900 eV": 165.1}, "error_in_%": {"Te and Ba_sv at 400 eV": -9.6, "Te_sv_GW and Ba_sv_GW at 900 eV": 4.8}}, {"distance_Å": 1.3, "all_electrons_eV": 111.1, "VASP_eV": {"Te and Ba_sv at 400 eV": 108.6, "Te_sv_GW and Ba_sv_GW at 900 eV": 114.0}, "error_in_%": {"Te and Ba_sv at 400 eV": -2.2, "Te_sv_GW and Ba_sv_GW at 900 eV": 2.7}}, {"distance_Å": 1.4, "all_electrons_eV": 78.66, "VASP_eV": {"Te and Ba_sv at 400 eV": 81.21, "Te_sv_GW and Ba_sv_GW at 900 eV": 79.61}, "error_in_%": {"Te and Ba_sv at 400 eV": 3.2, "Te_sv_GW and Ba_sv_GW at 900 eV": 1.2}}, {"distance_Å": 1.5, "all_electrons_eV": 55.62, "VASP_eV": {"Te and Ba_sv at 400 eV": 59.32, "Te_sv_GW and Ba_sv_GW at 900 eV": 55.92}, "error_in_%": {"Te and Ba_sv at 400 eV": 6.6, "Te_sv_GW and Ba_sv_GW at 900 eV": 0.5}}, {"distance_Å": 1.6, "all_electrons_eV": 39.17, "VASP_eV": {"Te and Ba_sv at 400 eV": 42.51, "Te_sv_GW and Ba_sv_GW at 900 eV": 39.27}, "error_in_%": {"Te and Ba_sv at 400 eV": 8.5, "Te_sv_GW and Ba_sv_GW at 900 eV": 0.3}}, {"distance_Å": 1.8, "all_electrons_eV": 18.74, "VASP_eV": {"Te and Ba_sv at 400 eV": 20.74, "Te_sv_GW and Ba_sv_GW at 900 eV": 18.78}, "error_in_%": {"Te and Ba_sv at 400 eV": 10.7, "Te_sv_GW and Ba_sv_GW at 900 eV": 0.2}}, {"distance_Å": 2.0, "all_electrons_eV": 7.575, "VASP_eV": {"Te and Ba_sv at 400 eV": 8.704, "Te_sv_GW and Ba_sv_GW at 900 eV": 7.627}, "error_in_%": {"Te and Ba_sv at 400 eV": 14.9, "Te_sv_GW and Ba_sv_GW at 900 eV": 0.7}}, {"distance_Å": 2.2, "all_electrons_eV": 1.47, "VASP_eV": {"Te and Ba_sv at 400 eV": 2.108, "Te_sv_GW and Ba_sv_GW at 900 eV": 1.546}}, {"distance_Å": 2.4, "all_electrons_eV": -1.712, "VASP_eV": {"Te and Ba_sv at 400 eV": -1.319, "Te_sv_GW and Ba_sv_GW at 900 eV": -1.619}}]}, "notes_on_the_results": {"doubts": ["At 0.9 Å a coupled-cluster amplitude is over 0.25, so one determinant describes the pair poorly, and MP2 and CCSD(T) are less sure there."]}, "run_times": ["a free atom's levels in PySCF, in r²SCAN and then Hartree–Fock, to choose its frozen core, 2 runs (1 atoms): 5 to 6 s each on 16 vCPUs (AMD EPYC).", "all-electron runs of a free atom in PySCF: a search of its configurations in r²SCAN, and then LDA, PBE0, ωB97M-V, Hartree–Fock, MP2 and CCSD(T), 2 runs (1 atoms): 67 to 113 s each on 16 vCPUs (AMD EPYC).", "all-electron runs of the pair at each distance in PySCF: a search of its configurations in r²SCAN, and then LDA, PBE0, ωB97M-V, Hartree–Fock, MP2 and CCSD(T) (2 atoms): 9,830 s on 32 vCPUs (AMD EPYC).", "a search of the pair's configurations, in all-electron Hartree–Fock in PySCF (2 atoms): 3,363 s on 32 vCPUs (AMD EPYC).", "all-electron r²SCAN single points without spin in PySCF, of the pair and its atoms (2 atoms): 207 s on 16 vCPUs (AMD EPYC)."]}